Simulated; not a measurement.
{"title": "Diffusion of Sn through ZrN, by N vacancies", "series": ["Guests in ZrN, on the N site", "Sn in conducting nitrides, on a non-metal's site"], "method": "Plane-wave PAW DFT in our DFT code, in a neutral periodic cell of the ideal crystal, of fixed size, at 0 K, with no zero-point energy or spin–orbit coupling. The learned potential PET-OMat-S 1.0 proposed starting structures, and gives none of the values. r²SCAN relaxed them with quicker settings: a 2×2×2 k-mesh, a smearing of 0.2 eV, coarser grids, larger cores for a host's late metals, and plane waves that fade out around 390 eV. r²SCAN's energies are single points at those structures, on a 6×6×6 mesh (interpolated from a coarser one) with that cutoff at 510 eV and a search for lower electronic and magnetic states, and are extrapolated from a smearing of 0.1 eV to none. PBEsol, RPBE and optB86b-vdW gave single points on the coarse mesh, with spin only where r²SCAN has moments and with those structures stretched to each one's own lattice, and take r²SCAN's correction for the mesh.", "search": "The potential found 4 forms and tried 42 paths between them. r²SCAN then made 5 relaxations, screened the saddles that could matter by single points, and made 4 climbing-image elastic bands, from bent starts. No saddle's vibrations were calculated. The search allows one vacancy, within 5.9 Å of the guest, and at most one host atom on a wrong site, so it leaves out clusters of vacancies. This is diffusion through the perfect lattice, while in a real film grain boundaries are often much faster.", "definitions": "The migration barrier is the highest saddle of the lowest path found on which the guest can travel without end, over the defect's lowest form. The pair has to travel as a whole, so the vacancy must also get round the guest, or leave it and come back. A binding energy is positive where the two attract. The activation energies are the highest saddle over the lone guest on its site, with and without the cost of making the vacancy, and hold at low temperature while few guests are paired. But where a vacancy costs less than the binding energy, most guests on these sites are paired in equilibrium, so the one with equilibrium vacancies counts from the pair, and equals the migration barrier. Clusters aren't allowed for. A guest that prefers another sort of site has to pay that difference too. A removed host atom goes to a reservoir at either of two limits. Each is where the host meets that pure element (hexagonal close-packed Zr; N₂ gas) or, if that comes first, where the other element's vacancies cost nothing. Each method has its own limits, which are named as in r²SCAN. These are outer bounds, which ignore antisites, the host's other compounds and any that the guest would form. A relaxation volume is by how much the defect would swell a free crystal, and directions are on the conventional cell's three axes.", "known_errors": "Against measurements, the main method's activation energies with equilibrium vacancies, taken at a pure element's chemical potential or midway between the two and not at these records' narrower limits, were 51% off on average (2.25 eV, and at worst 101% too high, for Mo in MoSi₂) for 10 cases in TiC, ZrC, NbC, NiAl, MoSi₂, TiSi₂, CoSi₂ and TiN, and 9 were too high. That misses our mark for the values. The other functionals erred alike. The cell's size and the search's limits explain a part. The rest, which wasn't tested, is probably that real samples are off stoichiometry, and diffuse by clusters of defects or along boundaries. So diffusion in a real film may be many decades faster. The barrier wasn't checked apart from the other terms. In tests, a final mesh 1.6 times as dense moved 9 barriers by 0.01 eV on average (0.4% of their size, and 0.03 eV at most), and 21 vacancies' formation energies by 0.03 eV on average (1.4% of their size, and 0.13 eV at most). Cells of twice the size moved 14 barriers by 0.09 eV on average (3.0% of their size, and 0.39 eV at most), and 12 vacancies' formation energies by 0.07 eV on average (2.3% of their size, and 0.29 eV at most). VASP in our DFT code's place moved 7 barriers by 0.01 eV on average (0.3% of their size, and 0.02 eV at most), and 4 vacancies' formation energies by 0.01 eV on average (0.3% of their size, and 0.02 eV at most). The search can miss a lower path or form. Of 53 routes that a test searched again, twice as hard and with other potentials, 4 ended with a saddle or a resting form over 0.1 eV lower, and 2 with one that much higher, by up to 23% of the barrier. Binding energies are less sure in proportion. The denser mesh moved 7 of them by 0.03 eV on average (9% of their size, and 0.06 eV at most), and the larger cells moved 10 by 0.04 eV (10%, and 0.14 eV at most).", "host": {"name": "ZrN", "structure": "rock salt", "space_group": "Fm-3m (225)", "r²SCAN lattice constants, Å": [4.586, 4.586, 4.586], "r²SCAN bulk modulus, GPa": 262, "supercell": "128 sites, at least 12.97 Å from their images", "formation energy, eV per atom": {"r²SCAN": -1.94, "PBEsol": -1.94, "RPBE": -1.54, "optB86b-vdW": -1.95}, "r²SCAN mean Bader charges, e": {"Zr": 1.98, "N": -1.98}, "r²SCAN chemical potentials, in eV from the pure elements'": {"Zr-rich (where N vacancies cost nothing)": {"Zr": -0.4, "N": -3.48}, "N-rich (where Zr vacancies cost nothing)": {"Zr": -2.62, "N": -1.26}}}, "values": {"migration barrier, eV": {"r²SCAN": 3.09, "PBEsol": 3.2, "RPBE": 2.8, "optB86b-vdW": 3.17}, "vacancy's formation energy, eV": {"against pure N": {"r²SCAN": 3.48, "PBEsol": 3.4, "RPBE": 2.63, "optB86b-vdW": 3.5}, "Zr-rich (where N vacancies cost nothing)": {"r²SCAN": 0.0, "PBEsol": 0.0, "RPBE": 0.0, "optB86b-vdW": 0.0}, "N-rich (where Zr vacancies cost nothing)": {"r²SCAN": 2.22, "PBEsol": 2.97, "RPBE": 1.97, "optB86b-vdW": 2.82}}, "activation energy with equilibrium vacancies, eV": {"Zr-rich (where N vacancies cost nothing)": {"r²SCAN": 3.09, "PBEsol": 3.2, "RPBE": 2.8, "optB86b-vdW": 3.17}, "N-rich (where Zr vacancies cost nothing)": {"r²SCAN": 5.09, "PBEsol": 5.98, "RPBE": 4.59, "optB86b-vdW": 5.78}}, "binding energy of the lowest pair, eV": {"r²SCAN": 0.22, "PBEsol": 0.19, "RPBE": 0.17, "optB86b-vdW": 0.21}, "activation energy at a fixed concentration of vacancies, eV": {"r²SCAN": 2.87, "PBEsol": 3.01, "RPBE": 2.62, "optB86b-vdW": 2.96}, "r²SCAN binding energy of a pair 5.62 Å apart, partly with the quicker settings, eV": 0.02, "the path's highest hop that moves the guest": {"in which": "the guest moves 2.99 Å", "its top over the lowest pair, eV": {"r²SCAN": 2.37, "PBEsol": 2.42, "RPBE": 2.24, "optB86b-vdW": 2.43}}, "directions": "That barrier is for travel in all three dimensions.", "agreement": "r²SCAN, PBEsol, RPBE and optB86b-vdW put the migration barrier from 2.80 to 3.20 eV, a spread of 13% of r²SCAN's value."}, "rates": {"about": "Each is log₁₀ of a rate in s⁻¹, as ν exp(−E/kT) with that functional's energy. ν is 18 THz, the frequency in a sine-shaped well of the limiting hop's r²SCAN height, length and mass. That leaves out the entropy and the number of equivalent hops, which can add two or more decades, and an error of 0.1 eV is 0.75 decades at 400 °C.", "one pair's passages over the highest saddle": {"100 °C": {"r²SCAN": -28.5, "PBEsol": -30.0, "RPBE": -24.5, "optB86b-vdW": -29.6}, "400 °C": {"r²SCAN": -9.9, "PBEsol": -10.7, "RPBE": -7.7, "optB86b-vdW": -10.5}, "800 °C": {"r²SCAN": -1.3, "PBEsol": -1.8, "RPBE": 0.1, "optB86b-vdW": -1.6}}}, "the lowest form, in r²SCAN": {"form": "The guest is on a site of N, 0.06 Å from its centre. Empty site: N (4.5 Å from the guest).", "guest's nearest atoms' distances, Å": {"Zr": [2.55, 2.55, 2.55, 2.55, 2.56, 2.58], "N": [3.27, 3.27, 3.27, 3.27, 3.3, 3.3, 3.3, 3.31]}, "guest's Bader charge, e": -1.36, "guest's Bader volume, Å³": 22.1, "guest's moment, μB": 0.0, "relaxation volume, Å³": 22.4, "atoms around the guest (x y z from it, Å)": "Zr -0.05 2.55 0.00; Zr -0.05 0.00 -2.55; Zr -0.05 0.00 2.55; Zr -0.05 -2.55 0.00; Zr 2.56 0.00 0.00; Zr -2.58 0.01 0.01; N 2.27 0.00 -2.34; N 2.27 -2.34 0.00; N 2.27 0.00 2.35; N 2.27 2.35 0.00; N -0.05 -2.33 -2.33; N -0.05 2.34 -2.34; N -0.05 -2.34 2.34; N -0.06 2.34 2.34; N -2.38 -2.33 0.01; N -2.38 0.01 -2.33; N -2.38 2.34 0.00; N -2.38 0.00 2.34"}, "the highest saddle, in r²SCAN": {"on a hop in which": "an atom of N moves 1.88 Å", "that atom's nearest atoms' distances, Å": {"Zr": [1.98, 2.02, 2.05, 2.54], "N": [2.56]}, "guest's nearest atoms' distances, Å": {"Zr": [2.52, 2.54, 2.55, 2.62, 2.62, 2.66], "N": [3.12, 3.19]}, "guest's Bader charge, e": -1.5, "guest's Bader volume, Å³": 23.8, "guest's moment, μB": 0.0, "relaxation volume, Å³": 31.7, "atoms around the guest (x y z from it, Å)": "Zr -0.37 -0.38 2.46; Zr -0.14 2.50 -0.39; Zr 2.51 -0.16 -0.40; Zr -0.13 -2.60 -0.22; Zr -2.61 -0.16 -0.24; Zr -0.12 -0.13 -2.66; N 1.34 0.66 2.74; N 2.25 2.24 -0.28; N -2.45 2.20 -0.23; N 2.22 -2.46 -0.23; N -0.15 -2.53 2.15; N -2.55 -0.16 2.12; N -0.10 2.20 -2.58; N 2.22 -0.12 -2.58; N -2.45 -2.46 -0.21"}, "path": {"about": "Energies here are r²SCAN's with the quicker settings, over form A, which is the lowest with the final ones. These hops can be repeated without end, and each round advances the guest by 1.62 Å along [1 -1 0] on average.", "forms": {"A": {"energy, eV": 0.0, "form": "The guest is on a site of N, 0.06 Å from its centre. Empty site: N (4.5 Å from the guest)."}, "B": {"energy, eV": 0.0, "form": "The guest is on a site of N, 0.12 Å from its centre. Empty site: N (3.1 Å from the guest)."}, "C": {"energy, eV": 2.85, "form": "The guest is on a site of N, 0.3 Å from its centre. Empty or shared sites: N (3.0 Å from the guest), N (3.0 Å from the guest). An atom of N (3.3 Å from the guest) lies off the sites, 1.97 Å from an atom of Zr."}}, "hops": [{"from": "B", "to": "C", "in which": "an atom of N moves 1.88 Å", "top, eV": 3.2}, {"from": "C", "to": "B", "in which": "an atom of N moves 1.88 Å", "top, eV": 3.2}, {"from": "B", "to": "B", "in which": "the guest moves 2.99 Å", "top, eV": 2.46}]}, "run_times": ["r²SCAN relaxation of the perfect supercell, in our DFT code (128 atoms): 57 s on 16 vCPUs (AMD EPYC).", "r²SCAN single points at the full cutoff, on the fine mesh with a search for lower electronic states, and on the coarse mesh, in our DFT code, 6 runs (127 to 128 atoms): 750 to 1,757 s each on 16 vCPUs (AMD EPYC, Intel Xeon).", "single points in PBEsol, RPBE, optB86b-vdW, in our DFT code, 4 runs (127 to 128 atoms): 121 to 665 s each on 8 vCPUs (AMD EPYC).", "relaxations of a reference crystal or molecule in each functional, in our DFT code, 8 runs (2 to 4 atoms): 6 to 29 s each on 8 vCPUs (AMD EPYC).", "a search for forms and paths with the learned potential PET-OMat-S 1.0, which only proposes structures (127 atoms): 630 s on 8 vCPUs (AMD EPYC).", "a stretch of the search for the lowest path, which is many r²SCAN relaxations and elastic bands, in our DFT code (127 atoms): 1,498 s on 16 vCPUs (Intel Xeon).", "a search for single sites' forms with the learned potential PET-OMat-S 1.0, which only proposes structures, 2 runs (127 to 128 atoms): 98 to 353 s each on 4 vCPUs (AMD EPYC).", "r²SCAN relaxations of one site, in our DFT code, 2 runs (127 to 128 atoms): 57 to 194 s each on 8 vCPUs (AMD EPYC, Intel Xeon)."]}